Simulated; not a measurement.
{"formula": "K2NiBr2Cl4", "space_group": "I4/mmm", "property": "electric field gradients and quadrupole couplings", "method": {"name": "r²SCAN+U+rVV10 (U = 2.4 eV on Ni)", "program": "our DFT code", "known_error": "In our tests on 74 crystals, none a known magnet or with a U, 83 quadrupole couplings lay typically 10% from the measured ones, but small ones can be far off, and in four salts with nearly degenerate d orbitals Fe's Mössbauer splittings were mostly 1.6 to 3 times too large."}, "notes": ["The gradients are for atoms at rest. Vzz is the tensor's principal value of largest size. A coupling is the size of eQVzz/h, for the isotope's tabulated quadrupole moment Q (Stone, IAEA, INDC(NDS)-0833, 2021).", "The gradient at Ni is less sure than the known error says. In our repeats of gradients over 0.3 × 10²¹ V/m² that passed our other checks, our DFT code's and VASP's sizes differed by over a quarter at 17 of 48 sites of Ni and 12 of 44 of Ir, against 4% of all others.", "The remaining notes are on the crystal's structure and ground state.", "In a compound of low-spin Fe, Co or Ni without moments, the gap in r²SCAN+U+rVV10 can be too wide as well as too narrow."], "values": {"sites": {"K": {"Vzz_1e21_V_per_m2": 0.168, "asymmetry": 0.0, "isotope": "39K", "quadrupole_coupling_size_MHz": 0.244, "highest_NQR_line_MHz": 0.122}, "Ni": {"Vzz_1e21_V_per_m2": -1.25, "asymmetry": 0.0, "isotope": "61Ni", "quadrupole_coupling_size_MHz": 4.89, "highest_NQR_line_MHz": 2.44}, "Br": {"Vzz_1e21_V_per_m2": 56.5, "asymmetry": 0.0, "isotope": "79Br", "quadrupole_coupling_size_MHz": 422, "highest_NQR_line_MHz": 211}, "Cl": {"Vzz_1e21_V_per_m2": 25.7, "asymmetry": 0.0, "Vzz_axis": "at right angles to c (towards a neighbouring Ni)", "isotope": "35Cl", "quadrupole_coupling_size_MHz": 50.7, "highest_NQR_line_MHz": 25.4}}}, "structure": {"cell": {"a": 6.882, "c": 9.51}, "sites": [["K", "4d", 0, 0.5, 0.25], ["Ni", "2a", 0, 0, 0], ["Br", "4e", 0, 0, 0.2514], ["Cl", "8h", 0.2287, 0.2287, 0]], "relaxed_in": "r²SCAN+U+rVV10 (U = 2.4 eV on Ni)", "starting_structure": "a calculated one from the Alexandria database"}, "ground_state": {"method": "r²SCAN+U+rVV10", "program": "our DFT code", "energy_above_hull_meV_per_atom": 148, "magnetic_order": "none"}, "notes_on_the_results": {"notes": ["Among the atoms of Cl, Vzz lies along 2 different directions.", "By Löwdin's projections, Cl's p orbital along the axis of Vzz holds 1.54 electrons, and the two across it 1.96 each on average. These counts move charge from anions to cations, so they compare only between sites with like neighbours, and to about 0.03 electron. In our tests such counts followed large changes of a gradient, but not always those of about 10%."]}, "run_times": {"this_property": ["Our DFT code, r²SCAN+U+rVV10 single point with electric field gradients (9 atoms, 192 k-points): 21 s on 4 vCPUs (Intel Xeon).", "Our DFT code, r²SCAN+U+rVV10 single point (9 atoms, 192 k-points): 24 s on 4 vCPUs (Intel Xeon).", "Together these used 3.0 vCPU-minutes."]}}